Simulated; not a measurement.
{"formula": "RhSb2", "space_group": "P2_1/c", "property": "surface energy and work function", "of": {"face": "(0 0 1)", "termination": "Sb, with Sb at 0.29 Å and Rh at 0.52 Å beneath it as cut"}, "method": {"name": "r²SCAN on a slab", "program": "dft", "known_error": "In our r²SCAN tests, work functions were 0.2 eV too low on average and up to 0.7 (37 faces of 16 crystals), and five elements' mean surface energies within 21% of measurement; compounds' are untested."}, "notes": ["The surface stress is rough: in our test on one face of a metal, it went from 0.8 to 1.9 N/m with the mesh and the thickness.", "The cut breaks 9.1 Rh–Sb (2.60 to 2.69 Å) and 2.3 Rh–Rh (3.13 Å) bonds per nm², for the two new faces together.", "The slab is bare and stoichiometric. A learned potential (PET-OMat) chose its cut and starting positions, from which r²SCAN relaxed it. A reconstruction may have been missed, and no other thickness was tried.", "The values leave out spin–orbit coupling."], "caution": "The crystal's structure or ground state is in some doubt; see the notes after the results.", "values": {"surface_energy_J_per_m2": 0.94, "work_function_eV": 4.62, "tensile_surface_stress_averaged_over_directions_N_per_m": -0.2, "outer_atoms_move_out_from_slab_middle_A": {"Sb": -0.24}}, "structure": {"cell": {"a": 6.661, "b": 6.606, "c": 6.738, "beta": 116.21}, "sites": [["Rh", "4e", 0.2288, -0.0001, 0.2133], ["Sb", "4e", 0.1552, 0.1378, 0.8252], ["Sb", "4e", 0.349, 0.6357, 0.1274]], "relaxed_in": "r²SCAN", "starting_structure": "a measured one from the Crystallography Open Database", "slab": {"atoms": 24, "thickness_A": 12.1, "surface_cell": {"a": 6.61, "b": 6.66, "gamma": 90.0}}}, "ground_state": {"method": "r²SCAN", "program": "dft", "energy_above_hull_meV_per_atom": 0, "magnetic_order": "none"}, "notes_on_the_results": {"notes": ["The remaining notes are on the crystal's structure and ground state.", "In r²SCAN, a gap as narrow as this crystal's is often half the real one, or less."]}, "run_times": {"this_property": ["The learned potential PET-OMat, first guess at the structure, which DFT may not use (12 atoms): 7 s on 4 vCPUs (Intel Xeon).", "The learned potential PET-OMat, screening and relaxations of candidate slabs, 3 runs (at most 128 atoms): from 52 s (1 face) to 4.0 min (14 faces) on 16 vCPUs (AMD EPYC), summing to 5.7 min.", "r²SCAN relaxation in a fixed cell, 3 runs (24 atoms, 36 k-points, cell with vacuum): from 39 s to 55 s (both of those: 6 steps) on 16 vCPUs (AMD EPYC), summing to 2.2 min.", "r²SCAN single point, 6 runs: from 23 s (12 atoms, 891 k-points) to 59 s (24 atoms, 81 k-points, cell with vacuum) on 16 vCPUs (AMD EPYC), summing to 3.9 min.", "Together these used 3.2 vCPU-hours.", "These runs were for 3 cuts of its faces together."]}}